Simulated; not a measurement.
{"material": "Cu₂Sb with Co on 6 of 16 Cu sites and Ga on 2 of 8 Sb sites", "family": "alloyed compounds of solder joints and wire bonds", "design": {"compound": "Cu2Sb", "pad_additive": "Co", "pad_percent": 40, "solder_additive": "Ga", "solder_percent": 30}, "formula": "Cu5Co3Sb3Ga", "started_from": "a measured structure of the plain compound (Zeitschrift für Kristallographie 171, 23, 1985; Crystallography Open Database 9008317)", "space_group_of_that_start": "P4/nmm", "method": "r²SCAN, at 0 K, with the cell and atoms relaxed and without spin–orbit coupling", "check_against_measurements": {"summary": "For plain compounds the change of volume passed its check against diffraction, where differences between two missed by 1.6 percentage points (root mean square, 106 crystals), or 2.1 for those of Fe and Co (19). So did an additive's effect on it in alloys without Fe or Co, missing by 0.8 in 10 series. The heat was compared with calorimetry on 52 crystals, and on 11 additions, whose effects it missed by 3.7 kJ for each mole of atoms, against a bar of 2.5, and the energy above rivals is unchecked.", "properties": {"change of volume": {"bar": "missed, with an error in an additive's effect of 1.01 percentage points in alloys with Fe or Co, the only ones that missed, against a bar of 1 and 1.7 for predicting no change", "least_change_taken_as_resolved": "2.2 percentage points"}, "heat of reaction": {"bar": "missed, with an error in a change of 11 kJ for each mole of atoms, against a bar of 8 and 27 for predicting no change", "least_change_taken_as_resolved": "11.1 kJ/mol of atoms"}}}, "warnings": "The compound is in the lowest of the ordered structures that were tried, which isn't always the one that is known, and it may form only when hot or under pressure. Most measured compounds of Cu, Ni, Fe and Co give out more heat than is calculated, so a positive heat needn't mean that one doesn't form. The rivals are the elements and a list of binary compounds, calculated in the same way, with no solid solutions or ternary compounds. Phonons aren't tested.", "volume_change_on_forming_from_the_solid_elements_percent": -11.54, "heat_of_formation_kJ_per_mole_of_atoms": 5.99, "energy_above_its_rivals_kJ_per_mole_of_atoms": 13.88, "rivals_lowest_mixture_by_shares_of_the_atoms": {"Cu": 0.229, "Co": 0.167, "CoSb3": 0.333, "Cu9Ga4": 0.271}, "largest_move_of_an_atom_on_relaxing_angstrom": 0.19, "largest_strain_of_the_cells_shape_percent": 1.3, "passes_the_test_of_stability": false, "test_of_stability": "On relaxing, no atom moves by over 0.6 Å and the cell's shape strains by at most 12%. The crystal also lies at most 5 kJ for each mole of atoms above its rivals, or, if the compound without additives already lies above its own rivals, at most 5 kJ more than that.", "volume_cubic_angstrom_per_atom": 14.969, "density_g_per_cm3": 8.593, "structure_before_relaxing": {"cell_angstrom": [[5.4776, -5.4776, 0.0], [5.4776, 5.4776, 0.0], [-5.4776, 0.0, 5.9091]], "symbols": ["Co", "Co", "Cu", "Cu", "Ga", "Ga", "Cu", "Co", "Cu", "Cu", "Sb", "Sb", "Co", "Cu", "Cu", "Cu", "Sb", "Sb", "Co", "Co", "Cu", "Cu", "Sb", "Sb"], "fractional_positions": [[0.875, 0.625, 0.0], [0.625, 0.875, 0.0], [0.01, 0.01, 0.27], [0.99, 0.99, 0.73], [0.225, 0.225, 0.7], [0.775, 0.775, 0.3], [0.375, 0.625, 0.0], [0.125, 0.875, 0.0], [0.51, 0.01, 0.27], [0.49, 0.99, 0.73], [0.725, 0.225, 0.7], [0.275, 0.775, 0.3], [0.875, 0.125, 0.0], [0.625, 0.375, 0.0], [0.01, 0.51, 0.27], [0.99, 0.49, 0.73], [0.225, 0.725, 0.7], [0.775, 0.275, 0.3], [0.375, 0.125, 0.0], [0.125, 0.375, 0.0], [0.51, 0.51, 0.27], [0.49, 0.49, 0.73], [0.725, 0.725, 0.7], [0.275, 0.275, 0.3]]}, "structure_after_relaxing": {"cell_angstrom": [[5.5355, -5.4356, -0.0398], [5.5355, 5.4356, -0.0398], [-5.5782, -0.0, 6.01]], "symbols": ["Co", "Co", "Cu", "Cu", "Ga", "Ga", "Cu", "Co", "Cu", "Cu", "Sb", "Sb", "Co", "Cu", "Cu", "Cu", "Sb", "Sb", "Co", "Co", "Cu", "Cu", "Sb", "Sb"], "fractional_positions": [[0.8655, 0.62087, -0.00739], [0.62087, 0.8655, -0.00739], [0.01236, 0.01236, 0.28305], [0.98764, 0.98764, 0.71695], [0.22009, 0.22009, 0.71773], [0.77991, 0.77991, 0.28227], [0.38226, 0.61774, 0.0], [0.12822, 0.87178, 0.0], [0.52076, 0.00274, 0.2724], [0.47924, 0.99726, 0.7276], [0.73744, 0.22543, 0.71007], [0.26256, 0.77457, 0.28993], [0.87178, 0.12822, 0.0], [0.61774, 0.38226, 0.0], [0.00274, 0.52076, 0.2724], [0.99726, 0.47924, 0.7276], [0.22543, 0.73744, 0.71007], [0.77457, 0.26256, 0.28993], [0.37913, 0.1345, 0.00739], [0.1345, 0.37913, 0.00739], [0.52709, 0.52709, 0.28528], [0.47291, 0.47291, 0.71472], [0.73859, 0.73859, 0.71885], [0.26141, 0.26141, 0.28115]]}, "additives_sites": "One ordered arrangement, the lowest that the learned potential PET-MAD found on relaxing candidates. It also gave the starting volume.", "moments_from_a_parallel_start_bohr_magnetons": [1.29, 1.29, -0.01, -0.01, -0.03, -0.03, 0.02, 1.12, -0.01, -0.01, -0.02, -0.02, 1.12, 0.02, -0.01, -0.01, -0.02, -0.02, 1.29, 1.29, -0.02, -0.02, -0.03, -0.03], "run_times": ["search of arrangements with the learned potential PET-MAD (24 atoms): 95 s on 16 vCPUs (Intel Xeon).", "r²SCAN relaxation of the cell (24 atoms): 1,866 s on 16 vCPUs (Intel Xeon).", "r²SCAN relaxation of the cell (24 atoms): 775 s on 60 vCPUs (Intel Xeon)."]}